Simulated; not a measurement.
{"formula": "Ba4CeTh3As8", "space_group": "R-3m", "property": "Bader charges", "method": {"name": "r²SCAN+rVV10, with Bader's analysis of the density", "program": "our DFT code", "known_error": "In our tests on over 100 crystals, our DFT code's and VASP's mean charges of an element differed by 0.01 e in the median, and by about 0.3 e at most, in perchlorates, where our DFT code's match a calculation with all the electrons."}, "notes": ["Sites are numbered by element in the order of the structure's list, and are given only where an element's atoms differ by 0.05 e or more.", "A Bader charge is not an oxidation state: in a salt it's usually smaller, and in an alloy it also counts how the atoms share the space.", "Our own script averages the atoms' charges, and gives any maximum of the density on a bond between two like atoms of a non-metal or metalloid to those atoms.", "The values leave out spin–orbit coupling.", "The remaining notes are on the crystal's structure and ground state.", "r²SCAN leaves the 4f electron of trivalent Ce at the Fermi level, which can make an insulator a metal. A partly filled 4f shell has several states in r²SCAN, and a calculation can end in one that is up to 0.1 eV per atom above the lowest.", "With spin–orbit coupling a gap in r²SCAN+rVV10 is usually too narrow, so it needn't be nearer the real one than the gap without."], "caution": "The crystal's structure or ground state is in some doubt; see the notes after the results.", "structure": {"cell": {"a": 8.803, "c": 22.475}, "sites": [["Ba", "3a", 0, 0, 0], ["Ba", "9e", 0.5, 0, 0], ["Ce", "3b", 0, 0, 0.5], ["Th", "9d", 0.5, 0, 0.5], ["As", "6c", 0, 0, 0.2381], ["As", "18h", 0.1652, 0.8348, 0.5704]], "relaxed_in": "r²SCAN+rVV10", "starting_structure": "a calculated one from the Alexandria database"}, "values": {"mean_charges_e": {"Ba": 1.32, "Ce": 1.69, "Th": 2.02, "As": -1.63}, "charges_of_unlike_sites_e": {"As1": -1.67, "As2": -1.62}, "mean_basin_volumes_Å3": {"Ba": 28.4, "Ce": 21.3, "Th": 23.8, "As": 37.0}}, "ground_state": {"method": "r²SCAN+rVV10", "program": "our DFT code", "energy_above_hull_meV_per_atom": 7, "magnetic_order": "none"}, "notes_on_the_results": {"notes": ["The remaining notes are on the crystal's structure and ground state.", "At its size, the gap in r²SCAN+rVV10 is typically 20 to 40% too narrow, by our tests, and can be under half the real one.", "Its Ce comes out tetravalent, with no moment, which is doubtful in a compound without N, O, F or Cl: in our tests Ce was trivalent in all 30 such compounds that had a gap and a measured structure, though most of their formulas ask for that. So the real crystal, if it exists, may have moments on Ce, and then a narrower gap or none, whatever the method's usual error."]}, "run_times": {"this_property": ["Our DFT code, r²SCAN+rVV10 single point with Bader charges (16 atoms, 108 k-points): 34 s on 16 vCPUs (Intel Xeon)."]}}